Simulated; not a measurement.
{"formula": "SmRhH6", "space_group": "R-3m", "property": "Bader charges", "method": {"name": "r²SCAN, with Bader's analysis of the density", "program": "our DFT code", "known_error": "In our tests on ten compounds of lanthanides with 4f in the core, our DFT code's charge on the lanthanide was 0.03 to 0.08 e higher than VASP's, and no other element's differed by more."}, "notes": ["A Bader charge is not an oxidation state: in a salt it's usually smaller, and in an alloy it also counts how the atoms share the space.", "Our own script averages the atoms' charges, and gives any maximum of the density on a bond between two like atoms of a non-metal or metalloid to those atoms.", "The remaining notes are on the crystal's structure and ground state.", "Sm is calculated as trivalent, with its 4f electrons held in the core, so their moment and levels are left out. Its PAW file is pslibrary's, regenerated with an added f projector that was set by agreement with VASP.", "Sm's empty 4f level may really lie below the conduction band, and narrow the gap.", "The gap in r²SCAN is typically 20 to 30% too narrow, by our tests."], "structure": {"cell": {"a": 4.505, "c": 11.689}, "sites": [["Sm", "3a", 0, 0, 0], ["Rh", "3b", 0, 0, 0.5], ["H", "18h", 0.1594, 0.8406, 0.2444]], "relaxed_in": "r²SCAN", "starting_structure": "a calculated one from the Alexandria database"}, "values": {"mean_charges_e": {"Sm": 2.04, "Rh": 0.02, "H": -0.34}, "mean_basin_volumes_Å3": {"Sm": 17.0, "Rh": 16.5, "H": 5.8}}, "ground_state": {"method": "r²SCAN", "program": "our DFT code", "energy_above_hull_meV_per_atom": 0, "magnetic_order_without_4f_moments": "none"}, "run_times": {"this_property": ["Our DFT code, r²SCAN single point with Bader charges (8 atoms, 8×8×8 k-mesh): 9 s on 4 vCPUs (Intel Xeon)."]}}